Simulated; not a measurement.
{"formula": "AlSe", "space_group": "P-6m2", "property": "orbital make-up of the electronic states", "method": {"name": "r²SCAN+rVV10, with Löwdin's projections of the states", "program": "our DFT code", "known_error": "In our tests on 61 crystals, our DFT code and VASP agreed within 0.05 eV on a centre and 1 point on a share nine times in ten, but another choice of orbitals often changes a share by 10 to 60% of itself, and typically moves a centre by 0.1 eV, or by 0.3 for an early metal's d and 0.7 for a metal's p."}, "notes": ["Our DFT code projects the states on free atoms' orbitals, made orthogonal by Löwdin's method, and our own script averages over energy, so counts and shares are approximate.", "A shell's centre is the mean energy of the middle 80% of its filled states, over all its element's atoms, and its marks are the means around their 10% and 90% points. Its count includes its share of the bonds, so a formally empty shell has one too.", "Energies are from the valence-band top, and states are counted down to −17 eV. A shell may have gaps between its marks, so its centre is a mean and needn't be a level. Weight in a distant band can pull a mark far out, and the centre too.", "The shares of the highest filled and the lowest empty state are means over any states that are degenerate with them. Those within 0.3 eV can differ, since a flatter band nearby can outweigh that state.", "The rest of the states lies in shells that aren't named, such as most elements' outer s, or in no orbital, as between the atoms.", "These states are calculated without spin–orbit coupling, which would split Se 4p.", "The remaining notes are on the crystal's structure and ground state.", "The gap in r²SCAN+rVV10 is typically 20 to 30% too narrow, by our tests."], "structure": {"cell": {"a": 3.747, "c": 16.442}, "sites": [["Al", "2g", 0, 0, 0.0784], ["Al", "2h", "1/3", "2/3", 0.4216], ["Se", "2g", 0, 0, 0.352], ["Se", "2i", "2/3", "1/3", 0.148]], "relaxed_in": "r²SCAN+rVV10", "starting_structure": "a calculated one from the Alexandria database"}, "values": {"filled_shells": {"Al 3p": {"electrons_per_atom": 1.8, "centre_eV": null, "lower_mark_eV": null, "upper_mark_eV": -1.2}, "Se 4p": {"electrons_per_atom": 4.5, "centre_eV": -3.28, "lower_mark_eV": -5.9, "upper_mark_eV": -1.5}}, "shares_within_0.3_eV_of_the_valence_band_top_percent": {"Se 4p": 66, "Al 3p": 23, "the rest": 11}, "shares_within_0.3_eV_of_the_conduction_band_bottom_percent": {"Al 3p": 52, "Se 4p": 27, "the rest": 21}, "shares_of_the_highest_filled_state_percent": {"Se 4p": 70, "Al 3p": 19, "the rest": 11}, "shares_of_the_lowest_empty_state_percent": {"Al 3p": 51, "Se 4p": 23, "the rest": 26}}, "ground_state": {"method": "r²SCAN+rVV10", "program": "our DFT code", "energy_above_hull_meV_per_atom": 11, "magnetic_order": "none"}, "notes_on_the_results": {"notes": ["Part of Al 3p lies far down, among the s bands, which pull its lower mark down to −13.5 eV, and can pull its centre too, which comes out at −4.63 eV, so neither is given as a value."]}, "run_times": {"this_property": ["Our DFT code, r²SCAN+rVV10 single point with density of states (8 atoms, 192 k-points, 1,156-point k-mesh for the density of states): 15 s on 16 vCPUs (AMD EPYC)."]}}